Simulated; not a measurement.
{"material": "amorphous SiO₂/largely crystalline HfO₂ with an oxide layer of 75% Tb and 25% Ca", "family": "dipole layers between amorphous silica and largely crystalline hafnia", "design": {"dopant": "Tb", "codopant": "Ca", "share": 25}, "added_cations_1e14_per_cm2": {"Ca": 1.81, "Tb": 5.44}, "method": "Learned potentials made this structure. NEP89 quenched the two films, and PET-MAD relaxed them, and then, with every mass set to 25 u, melted the middle of the stack at 5000 K, held it at 3200 K for 4.5 ps, cooled it to 1400 K in 9 ps and then to 100 K, and relaxed it. r²SCAN in our DFT code at 500 eV (PAW, Γ point, dipole correction) then relaxed it for up to 12 steps, towards 0.12 eV/Å. Atoms tagged 0 stayed where the potentials put them, and those tagged 2 moved as one body. The undoped stacks' and crystalline oxides' values were calculated beforehand in our DFT code, with the same PAW files. A threshold shift is the vacuum step of a blank, which is the same stack with a layer of HfO₂, less this stack's. The learned potential is poor for open 4f shells, so it melted Y in place of Tb, and only the DFT relaxation tells the two apart. There Tb is trivalent, with its 4f electrons held in the core, so their levels are left out of the gap.", "check_against_measurements": "This method missed its check: for six elements, differences between mean shifts were 0.32 V off, where 0.25 was allowed and predicting no change gives 0.44. That supports a large change's direction, and not its size. The other quantities are unchecked. No measured shift was compared for Ca. No measured shift was compared for Tb.", "limits": "There is no silicon channel, gate metal or fixed charge, and the layer was put at the interface by hand. The potentials have no explicit long-range electrostatics. PET-MAD's energies favour large dipoles more than r²SCAN's do, so it probably exaggerates differences between layers. The slab's free faces can set its gap. The melt's height is fixed by an assumed volume for each oxide, which the added thickness mostly repeats.", "note": "This is one small glass. Its step scatters from glass to glass by 0.6 to 1.2 V, depending on the layer, so only the mean of many is a prediction. A state's shares are as our DFT code divides it among the atoms, and another division would give other shares.", "caution": "Some of these results are doubtful; see the notes after them.", "zero_of_the_shifts": "The blank only adds HfO₂ to HfO₂, which should shift nothing, yet its vacuum step lies 0.26 ± 0.05 V from that of the stack with no layer, for an unknown cause. So the zero of these shifts is unsure by about that much, and those from the blank were mostly more negative than the measured ones.", "threshold_shift_of_all_cells_V": {"mean": -0.544, "standard_error": 0.074, "cells": 127, "mean_from_the_stack_with_no_layer": -0.282}, "r2SCAN": {"vacuum_step_hafnia_less_silica_eV": -1.004, "slab_gap_eV": 4.185, "highest_filled_state_shares": {"Si": 0.02, "O": 0.95, "Hf": 0.02, "Tb": 0.01, "Ca": 0.0}, "lowest_empty_state_shares": {"Si": 0.0, "O": 0.39, "Hf": 0.61, "Tb": 0.0, "Ca": 0.0}, "threshold_shift_V": -1.078, "largest_force_left_eV_per_angstrom": 0.087, "dopants": {"Ca": {"effective_coordination_number": 4.63, "oxygen_bond_angstrom": 2.345, "share_of_its_oxygens_on_Si": 0.2, "share_of_its_oxygens_on_Hf": 0.8}, "Tb": {"effective_coordination_number": 5.62, "oxygen_bond_angstrom": 2.309, "share_of_its_oxygens_on_Si": 0.52, "share_of_its_oxygens_on_Hf": 0.52}}, "Si_O_Si_bridges": 44, "oxygens_on_one_Si": 9, "O_O_bonds": 0}, "structure_from_the_learned_potentials": {"cell_angstrom": [10.5, 10.5, 29.0], "elements": "Si Si Si O O Si O Si O O O O O Si O Si O Si O O O Si O O Si O O O O O Si Si Si O Si Si O Si O O O O Si O Si O O O O O Si Si O O O Si Si O O O Si O O Si O O O O O O O O Hf O O O Hf O O O O O O O O O O O Hf Hf O O O O Hf O Hf Hf Hf Hf Hf O O O O Hf O Hf O Hf Hf O O O O Hf O O Hf O Hf Hf Hf O O Hf Hf O Hf Hf O O O O Hf O O O O O O O O O Tb O Tb Tb Tb O O Ca O Tb O O O Tb Ca O O O O", "tags": "1000001001111010101000100000111111001100000110100011111111101111011010001222122122122221111112211121212112121222112111222112211122122121112212211111111111111111111", "positions_angstrom": [[7.585, 9.693, 13.117], [4.351, 6.326, 8.79], [2.448, 8.462, 7.941], [2.838, 4.144, 6.101], [7.627, 9.33, 5.243], [5.653, 1.527, 7.691], [4.831, 1.002, 8.994], [7.677, 0.293, 5.938], [6.146, 0.677, 6.371], [2.861, 3.92, 9.77], [3.185, 2.712, 11.982], [3.906, 6.501, 10.327], [6.681, 8.507, 13.745], [7.079, 5.138, 6.044], [10.09, 7.439, 12.39], [1.261, 4.443, 6.351], [2.143, 1.778, 8.578], [0.442, 7.311, 6.292], [5.26, 2.381, 14.601], [1.574, 8.473, 6.558], [0.241, 3.421, 5.55], [9.214, 2.897, 5.866], [9.479, 4.768, 11.785], [8.537, 1.519, 5.207], [8.112, 7.9, 5.874], [5.745, 7.101, 8.632], [7.882, 7.853, 7.494], [10.353, 6.924, 7.743], [0.43, 3.14, 10.194], [2.196, 0.976, 13.425], [10.443, 7.676, 9.178], [9.101, 10.086, 10.523], [9.049, 6.331, 11.425], [10.295, 6.506, 10.25], [7.291, 6.694, 8.484], [4.309, 4.074, 6.78], [4.824, 10.151, 14.954], [10.335, 8.988, 12.869], [3.362, 9.729, 8.289], [4.557, 2.524, 7.092], [8.149, 4.062, 5.482], [8.451, 0.153, 7.356], [8.473, 1.536, 8.224], [9.371, 8.872, 9.483], [3.243, 0.644, 9.131], [7.405, 5.312, 7.635], [1.429, 8.355, 9.235], [3.285, 7.091, 7.856], [7.002, 2.208, 8.294], [9.685, 7.836, 5.439], [5.355, 0.871, 14.021], [0.272, 3.851, 11.653], [7.792, 6.533, 10.063], [7.819, 6.415, 12.553], [0.222, 2.685, 12.756], [1.112, 2.204, 14.048], [3.194, 1.113, 12.133], [8.941, 0.99, 9.706], [6.981, 0.549, 13.812], [4.376, 4.826, 8.214], [3.122, 4.179, 11.319], [7.768, 9.784, 11.481], [4.329, 4.873, 12.104], [1.562, 3.276, 9.045], [0.984, 4.418, 7.971], [2.862, 0.411, 10.705], [4.688, 0.696, 12.549], [9.368, 2.627, 7.464], [10.349, 10.019, 11.576], [7.318, 6.586, 5.309], [1.026, 5.926, 5.713], [5.529, 4.662, 5.854], [1.181, 9.926, 19.655], [3.741, 6.366, 21.97], [6.229, 1.12, 23.729], [3.742, 9.866, 21.972], [6.261, 2.811, 19.718], [6.271, 6.367, 21.773], [1.024, 6.362, 21.794], [4.162, 8.078, 12.597], [6.228, 4.618, 23.727], [3.429, 1.113, 23.79], [5.092, 4.598, 20.153], [8.668, 8.114, 23.793], [0.983, 4.613, 23.75], [6.228, 8.123, 23.723], [8.998, 2.86, 21.978], [10.265, 1.017, 20.057], [4.229, 8.01, 17.857], [4.433, 7.86, 14.597], [5.559, 8.123, 19.947], [2.84, 6.432, 14.189], [8.518, 8.158, 16.247], [6.27, 9.874, 21.769], [2.28, 6.364, 23.373], [0.348, 1.275, 15.095], [9.511, 8.056, 18.044], [9.197, 4.864, 18.119], [10.116, 1.111, 22.273], [9.116, 0.972, 18.15], [7.521, 9.865, 23.357], [5.445, 6.245, 18.138], [1.025, 9.865, 21.792], [8.314, 6.681, 18.939], [5.041, 2.742, 18.112], [2.28, 2.862, 23.373], [10.425, 6.332, 17.426], [10.113, 4.611, 22.275], [8.033, 9.53, 18.493], [7.521, 6.364, 23.36], [2.28, 9.864, 23.374], [8.998, 9.862, 21.976], [3.047, 8.274, 16.149], [10.164, 4.496, 20.081], [6.273, 2.863, 21.77], [0.835, 2.904, 19.65], [1.924, 3.475, 14.58], [5.66, 7.887, 16.262], [7.521, 2.861, 23.359], [3.428, 8.114, 23.789], [4.86, 4.616, 22.254], [3.903, 4.782, 18.294], [6.55, 6.187, 19.695], [1.025, 2.858, 21.791], [3.744, 2.865, 21.974], [6.467, 9.992, 19.666], [3.754, 0.951, 18.347], [2.256, 3.816, 18.722], [4.858, 8.118, 22.252], [4.861, 1.116, 22.253], [5.102, 1.041, 20.158], [0.984, 8.115, 23.75], [8.667, 4.611, 23.791], [10.396, 8.382, 19.955], [10.114, 8.114, 22.275], [2.934, 6.552, 18.271], [9.944, 2.853, 18.049], [2.964, 9.43, 18.817], [0.985, 1.115, 23.75], [8.671, 1.11, 23.792], [2.237, 1.269, 19.619], [8.998, 6.363, 21.981], [3.427, 4.615, 23.788], [0.133, 9.966, 17.772], [3.915, 4.264, 14.299], [1.258, 8.879, 13.601], [1.769, 10.213, 15.532], [6.899, 9.709, 16.195], [2.239, 7.144, 12.254], [9.077, 9.5, 13.764], [7.606, 1.326, 19.522], [6.63, 3.087, 16.307], [5.362, 10.052, 17.961], [7.562, 6.594, 14.95], [5.544, 6.114, 14.172], [8.094, 4.87, 16.373], [3.882, 4.744, 16.364], [5.708, 6.665, 11.891], [1.895, 6.107, 16.249], [2.898, 1.038, 16.68], [7.439, 4.29, 19.094], [1.663, 4.821, 11.853], [7.795, 1.198, 16.72]]}, "structure_after_r2SCAN": {"cell_angstrom": [10.5, 10.5, 29.0], "elements": "Si Si Si O O Si O Si O O O O O Si O Si O Si O O O Si O O Si O O O O O Si Si Si O Si Si O Si O O O O Si O Si O O O O O Si Si O O O Si Si O O O Si O O Si O O O O O O O O Hf O O O Hf O O O O O O O O O O O Hf Hf O O O O Hf O Hf Hf Hf Hf Hf O O O O Hf O Hf O Hf Hf O O O O Hf O O Hf O Hf Hf Hf O O Hf Hf O Hf Hf O O O O Hf O O O O O O O O O Tb O Tb Tb Tb O O Ca O Tb O O O Tb Ca O O O O", "tags": "1000001001111010101000100000111111001100000110100011111111101111011010001222122122122221111112211121212112121222112111222112211122122121112212211111111111111111111", "positions_angstrom": [[7.673, 9.669, 12.971], [4.351, 6.326, 8.79], [2.448, 8.462, 7.941], [2.838, 4.144, 6.101], [7.627, 9.33, 5.243], [5.653, 1.527, 7.691], [4.808, 1.011, 8.981], [7.677, 0.293, 5.938], [6.146, 0.677, 6.371], [2.953, 3.677, 9.665], [3.258, 2.736, 12.016], [3.812, 6.424, 10.295], [6.82, 8.451, 13.58], [7.079, 5.138, 6.044], [10.084, 7.463, 12.343], [1.261, 4.443, 6.351], [2.074, 1.707, 8.43], [0.442, 7.311, 6.292], [5.294, 2.267, 14.415], [1.574, 8.473, 6.558], [0.241, 3.421, 5.55], [9.214, 2.897, 5.866], [9.661, 4.771, 11.78], [8.537, 1.519, 5.207], [8.112, 7.9, 5.874], [5.745, 7.101, 8.632], [7.882, 7.853, 7.494], [10.353, 6.924, 7.743], [0.488, 3.093, 10.173], [2.249, 0.991, 13.417], [10.47, 7.677, 9.163], [9.182, 10.09, 10.439], [9.14, 6.299, 11.425], [10.341, 6.507, 10.227], [7.291, 6.694, 8.484], [4.309, 4.074, 6.78], [4.938, 10.013, 14.771], [10.405, 9.004, 12.778], [3.362, 9.729, 8.289], [4.557, 2.524, 7.092], [8.149, 4.062, 5.482], [8.451, 0.153, 7.356], [8.473, 1.536, 8.224], [9.422, 8.893, 9.38], [3.211, 0.664, 9.079], [7.405, 5.312, 7.635], [1.462, 8.332, 9.25], [3.285, 7.091, 7.856], [7.002, 2.208, 8.294], [9.685, 7.836, 5.439], [5.392, 0.76, 13.847], [0.429, 3.83, 11.626], [7.826, 6.539, 10.038], [7.901, 6.277, 12.512], [0.357, 2.698, 12.758], [1.208, 2.222, 14.085], [3.193, 1.128, 12.09], [8.999, 1.016, 9.678], [7.023, 0.514, 13.621], [4.376, 4.826, 8.214], [3.294, 4.123, 11.154], [7.848, 9.746, 11.348], [4.64, 4.694, 11.8], [1.565, 3.201, 8.978], [0.984, 4.418, 7.971], [2.779, 0.506, 10.644], [4.675, 0.598, 12.398], [9.368, 2.627, 7.464], [10.443, 10.007, 11.465], [7.318, 6.586, 5.309], [1.026, 5.926, 5.713], [5.529, 4.662, 5.854], [1.362, 9.795, 19.398], [3.941, 6.222, 21.696], [6.429, 0.975, 23.455], [3.942, 9.721, 21.698], [6.463, 2.665, 19.456], [6.471, 6.222, 21.498], [1.224, 6.218, 21.519], [4.256, 8.064, 12.421], [6.428, 4.473, 23.453], [3.629, 0.968, 23.516], [5.268, 4.441, 19.879], [8.868, 7.969, 23.519], [1.183, 4.468, 23.476], [6.428, 7.978, 23.448], [9.198, 2.715, 21.704], [10.452, 0.875, 19.769], [4.369, 7.846, 17.626], [4.508, 7.79, 14.406], [5.728, 7.987, 19.686], [2.933, 6.346, 13.942], [8.68, 8.017, 16.005], [6.47, 9.728, 21.494], [2.48, 6.219, 23.099], [0.424, 1.297, 15.121], [9.685, 7.902, 17.79], [9.373, 4.722, 17.886], [10.316, 0.966, 21.999], [9.293, 0.848, 17.858], [7.721, 9.72, 23.083], [5.628, 6.101, 17.884], [1.225, 9.72, 21.518], [8.486, 6.554, 18.683], [5.238, 2.592, 17.851], [2.48, 2.717, 23.098], [10.59, 6.185, 17.16], [10.313, 4.466, 22.001], [8.218, 9.403, 18.212], [7.721, 6.219, 23.086], [2.48, 9.719, 23.099], [9.198, 9.717, 21.702], [3.16, 8.134, 15.956], [10.378, 4.363, 19.818], [6.473, 2.718, 21.496], [1.027, 2.762, 19.367], [1.994, 3.526, 14.598], [5.799, 7.739, 16.03], [7.721, 2.716, 23.085], [3.628, 7.969, 23.515], [5.06, 4.471, 21.98], [4.099, 4.616, 18.031], [6.726, 6.038, 19.432], [1.225, 2.713, 21.517], [3.944, 2.72, 21.7], [6.65, 9.854, 19.389], [3.944, 0.825, 18.089], [2.428, 3.646, 18.373], [5.058, 7.973, 21.977], [5.061, 0.971, 21.979], [5.295, 0.903, 19.892], [1.184, 7.97, 23.476], [8.867, 4.466, 23.517], [10.58, 8.25, 19.683], [10.314, 7.969, 22.001], [3.105, 6.368, 18.021], [10.112, 2.723, 17.806], [3.138, 9.298, 18.564], [1.185, 0.97, 23.476], [8.871, 0.965, 23.518], [2.427, 1.129, 19.366], [9.198, 6.218, 21.707], [3.627, 4.47, 23.514], [0.331, 9.822, 17.479], [4.045, 4.178, 14.032], [1.335, 8.873, 13.481], [1.758, 10.081, 15.486], [7.055, 9.588, 15.949], [2.308, 7.153, 12.053], [9.164, 9.593, 13.65], [7.796, 1.187, 19.245], [6.765, 2.947, 16.017], [5.538, 9.921, 17.706], [7.605, 6.445, 14.841], [5.593, 6.051, 13.934], [8.218, 4.711, 16.183], [4.18, 4.618, 16.107], [5.831, 6.611, 11.751], [2.026, 5.831, 15.991], [3.068, 0.911, 16.436], [7.646, 4.16, 18.9], [1.842, 4.792, 11.706], [7.939, 1.096, 16.479]]}, "notes_on_the_results": {"known_limit": "Where our DFT code holds a lanthanide's 4f shell in the core, it uses pslibrary's PAW files with an added f projector. That projector was set by agreement with VASP, so a repeat in VASP isn't wholly independent. "}, "run_times": ["melt and quench of 2 cells with the learned potential PET-MAD, 64 runs (163 atoms): 2,043 to 5,479 s each on 4 vCPUs (AMD EPYC, Intel Xeon).", "r²SCAN relaxation in our DFT code, 127 runs (163 atoms): 131 to 1,026 s each on 16 vCPUs (AMD EPYC, Intel Xeon).", "HSE06 single point in our DFT code, 4 runs (163 atoms): 568 to 912 s each on 16 vCPUs (AMD EPYC, Intel Xeon)."]}